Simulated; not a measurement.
{"formula": "PdPt2Bi2", "space_group": "R-3m", "property": "band gap", "method": {"name": "HSE06, without phonons or spin–orbit coupling, but for the values that name the coupling", "program": "dft", "known_error": "In our tests HSE06 closed several narrow gaps, of up to 0.3 eV, and an optical one of 0.75 eV. A zero can also be false where the real crystal has a lower symmetry."}, "values": {"band_gap_eV": 0.0, "band_gap_with_spin_orbit_eV": 0.0}, "structure": {"cell": {"a": 4.199, "c": 21}, "sites": [["Pd", "3a", 0, 0, 0], ["Pt", "6c", 0, 0, 0.1352], ["Bi", "6c", 0, 0, 0.4081]], "relaxed_in": "r²SCAN", "starting_structure": "a calculated one from the Alexandria database"}, "ground_state": {"method": "r²SCAN", "program": "dft", "energy_above_hull_meV_per_atom": 14, "band_gap_eV": 0.0, "band_gap_with_spin_orbit_eV": 0.0, "magnetic_order": "none"}, "notes_on_the_results": {"notes": ["When HSE06 is made self-consistent with spin–orbit coupling, there is still no gap."]}, "run_times": {"this_property": ["HSE06 single point with band energies (5 atoms, 196 k-points, bands at 6 k-points): 55 s on 16 vCPUs (AMD EPYC).", "r²SCAN+SOC single point with band energies (5 atoms, 256 k-points, with a search for the band edges over many further k-points): 12 s on 16 vCPUs (AMD EPYC).", "HSE06+SOC single point with band energies (5 atoms, 196 k-points, bands at 2 k-points): 3.6 min on 16 vCPUs (AMD EPYC).", "Together these used 75 vCPU-minutes."]}}